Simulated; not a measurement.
{"formula": "Ba(AsF6)F", "space_group": "P-1", "property": "point defect", "of": {"defect": "Mo on As's site"}, "method": {"name": "r²SCAN supercell at one k-point, searched from several starting structures in PBEsol, corrected for its size, and set against HSE06's band edges", "program": "VASP 6.6.1, with our DFT code for the band edges and the permittivity, and pydefect 0.10.1 for the correction"}, "notes": ["Charges from +1 to −1 were calculated, in a supercell of 90 atoms whose images lie 10.9 Å apart. There, at one mean-value k-point, away from Γ, VASP relaxed twelve defect structures with PBEsol, and then, with r²SCAN, the best at each charge that the defect held. A relaxation stops, often at its first step in the second functional, once it is predicted to gain under 4 meV more in the first or 8 meV in the second, and that gain is counted. One that runs out of steps may have up to 50 meV left. The size correction (after Kumagai and Oba) uses a static permittivity of 6.8 to 8.1 by axis.", "Each charge's spin was chosen at a k-point that splits degenerate levels, and in PBEsol unless another came close there, so a higher one may be the true one. Only the nearest neighbours are listed, so longer bonds may be left out.", "The remaining notes are on the crystal's structure and ground state.", "The gap of a halide in r²SCAN is typically 25 to 35% too narrow, by our tests."], "caution": "Some of these results are doubtful; see the notes after them.", "values": {"stable_charges": null, "transition_levels": null, "formation_energy_with_fermi_level_at_valence_band_top_eV": null, "formation_energy_with_fermi_level_in_mid_gap_eV": null}, "structure": {"cell": {"a": 4.75, "b": 7.469, "c": 7.633, "alpha": 106.83, "beta": 102.17, "gamma": 90.23}, "sites": [["Ba", "2i", 0.1691, 0.3368, 0.2783], ["As", "2i", 0.3543, 0.1872, 0.7902], ["F", "2i", 0.0882, 0.0642, 0.846], ["F", "2i", 0.1305, 0.1816, 0.5783], ["F", "2i", 0.212, 0.3956, 0.9007], ["F", "2i", 0.2851, 0.5809, 0.5994], ["F", "2i", 0.3776, 0.6884, 0.2565], ["F", "2i", 0.4258, 0.7995, 0.9905], ["F", "2i", 0.4899, 0.977, 0.6895]], "relaxed_in": "r²SCAN", "starting_structure": "a guess, made by putting other elements into another crystal's structure, and relaxing or resizing it with learned potentials"}, "ground_state": {"method": "r²SCAN", "program": "our DFT code", "energy_above_hull_meV_per_atom": 0, "magnetic_order": "none"}, "notes_on_the_results": {"notes": ["The band edges are HSE06's, by our DFT code, 6.4 eV apart. Aligned by the mean electrostatic potential, HSE06's valence-band top lies 0.99 eV below r²SCAN's, and its conduction-band bottom 0.62 eV above r²SCAN's, whose gap is 4.77 eV with the supercell's settings. Unless it is said below, a deep level stays put while those edges move, so its depth changes by that edge's shift.", "The defect's levels aren't settled, since at a charge of −1 a run didn't finish or didn't settle.", "The study goes on without counting those runs of the defect, so none of the numbers below is settled. As the Fermi level rises through the gap, the defect's charge goes from +1 to 0, then −1. (+1/0) lies 2.22 eV above the valence-band top and 4.17 eV below the conduction-band bottom. (0/−1) lies 4.13 eV above the valence-band top and 2.26 eV below the conduction-band bottom. A missing state could only deepen the donor level.", "At a charge of +1, it has 6 F at 1.83 to 1.86 Å, where As had 6 F at 1.73 to 1.75 Å. At a charge of 0, with one unpaired electron and 88% of the atoms' spin on one Mo, it has 6 F at 1.86 to 1.92 Å, where As had 6 F at 1.73 to 1.75 Å. At a charge of −1, with two unpaired electrons and 90% of the atoms' spin on one Mo, it has 6 F at 1.94 to 2.00 Å, where As had 6 F at 1.73 to 1.75 Å.", "Formation energy, not settled: 0.22 eV with the Fermi level in mid-gap (−2.00 eV at the valence-band top and −2.03 eV at the conduction-band bottom), under the conditions of growth that favour the defect most, with chemical potentials, counted from the elements at 0 K, of −3.14 eV for Mo and −0.86 eV for As, in equilibrium with solid BaMoF₇ (structure by analogy). Where the energy is below zero, the defect would form until it had moved the Fermi level.", "At a charge of −1 the defect can capture a hole from the valence-band top, which frees 4.13 eV. Its luminescence isn't settled, since its levels aren't, so these numbers are only for information. The atoms then move, by 3.5 amu^½ Å in mass-weighted distance, and give 1.40 eV to phonons, so the emission peaks at 2.73 eV. Of that relaxation, 0.58 eV is the correction for the cell's size, mostly for the ions' polarisation beyond it. The motion and its forces are only those within the cell. By the forces that set off that motion, the phonons' mean energy is 64 meV, and so the Huang–Rhys factor is 22. That makes the band 0.70 eV wide at half its height in the cold, and 0.77 eV at 300 K. The two states' parabolas cross 1.3 eV up, which is the classical barrier to capture without light. Any error in HSE06's gap passes into these energies.", "At a charge of −1 at least one starting structure didn't settle, or rearranged the whole cell, and is left out. Where Mo has a partly filled d or f shell, its levels are less sure, since r²SCAN misplaces such a shell."], "on_the_method": {"known_error": "Twenty donors' levels were 0.15 eV from measured ones on average, but the seven deeper than 0.1 eV were 0.4 off and the worst 1.4; formation energies were 0.5 eV off for Schottky and Frenkel pairs, nearly all in halides, and a like calculation of neutral oxygen vacancies was 0.8 eV off."}}, "run_times": {"this_property": ["Our DFT code, r²SCAN single point (18 atoms, 45 k-points): 18 s on 4 vCPUs (AMD EPYC).", "Our DFT code, HSE06 single point with band energies (18 atoms, 24 k-points, bands at 3 k-points): 83 s on 16 vCPUs (AMD EPYC).", "Our DFT code, r²SCAN single point with band energies (18 atoms, 72 k-points, bands at 4 k-points): 8 s on 16 vCPUs (AMD EPYC).", "Our DFT code, r²SCAN DFPT Γ-point phonons, permittivity and Born charges with their ground state (18 atoms, 45 k-points, further k-points of its own for the field's response): 59 s on 16 vCPUs (AMD EPYC).", "pydefect, finite-size charge corrections, 9 runs: 2 to 3 s each on 4 vCPUs (AMD EPYC), summing to 24 s.", "Its runs, timed or not, include those on the perfect crystal, and any on an element, but not those behind its hull of competing phases."]}}